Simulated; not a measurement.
{"fragment": "IrHF5", "formula": "IrHF5", "face": "Ir(111)", "about": "Part of a network of reactions for the thermal atomic layer deposition of Ir on itself. The slab was cut from the crystal at rev-vdW-DF2's lattice (a = 3.859 Å), and is 11.1 Å thick, with its lowest 67% of atoms held. In rev-vdW-DF2's tests of this slab with Cl, CO and an adatom, a finer k-mesh than the energies' moved an energy of adsorption by up to 0.02 eV (1.0%), a wider cell (where the site was the same) by 0.05 eV (2.3%), and more held layers by 0.06 eV (2.9%), where the percentages are of those energies' mean size.", "method": "Plane-wave PAW DFT. rev-vdW-DF2 made the structures and vibrations, from starts that learned potentials proposed, and r²SCAN+rVV10, optB88-vdW and RPBE are single points on those structures. optB88-vdW is close kin to rev-vdW-DF2, so their agreement shows little, and RPBE has no dispersion, so it binds large fragments too weakly. A star marks what is adsorbed. Each fragment is alone in its cell on a clean face, where a film that grows is crowded and rough. Energies are electronic, with no zero-point energy unless they say so. The slab is Ir96, with its lowest 64 atoms held, in a cell of 1.03 nm² by 27.5 Å, with a dipole correction. Its k-mesh is 2×2 shifted for structures and 3×3 shifted for energies, which are extrapolated from a Gaussian smearing of 0.2 eV. Each energy had a search for lower electronic states. rev-vdW-DF2's also tested for a magnet, and the other methods have spin only where it found one. Free molecules and solids were relaxed in rev-vdW-DF2 too, in cells and meshes of their own, and each method has one cutoff for them and the slab. Atoms count as bonded within 1.22 times the sum of their covalent radii plus 0.1 Å, and hollows of different stacking aren't told apart. Wavenumbers are with the slab held still, so by the reduced mass the stretch of a bond to one of its atoms is too low, by up to about half where that atom is much the lighter.", "search": "The learned potential PET-MAD relaxed 112 starts, which were made by docking it at random sites. It then tried 96 changes to the lowest. Another learned potential relaxed 144 more starts. DFT relaxed 4 of the proposed structures.", "known_errors": ["Against 9 binding energies of H, O and small molecules on Ru, Rh and Ir, derived from measurements, the mean absolute error was 0.33 eV (29% of the mean size) in rev-vdW-DF2, 0.49 (43%) in r²SCAN+rVV10, 0.33 (29%) in optB88-vdW and 0.29 (25%) in RPBE. In rev-vdW-DF2, all of them were too strong. RPBE's error is mostly that of NH₃ and two alkanes, which it binds too weakly or not at all. In rev-vdW-DF2, 7 differences between them of over 0.2 eV (0.61 on average) were 25% off, and 100% had the right sign. So rev-vdW-DF2 missed our pass mark (0.2 eV and 25%, with differences under 50% off and 85% right in sign). Trends between faces are barely tested. No measured case had a halogen, a precursor or a large ligand, or was on Mo or a compound.", "In all 26 whole reactions that were checked against tabulated enthalpies (of metal halides, carbonyls and RuO₄), all four methods put the way from the gaseous precursor to the film too far uphill, by a mean 1.6 to 1.9 eV a molecule (47% to 57% of the mean size). Their spread doesn't show this error, and how it's shared among the steps is unknown.", "A random 75 early fragments were searched again, about three times as hard and from another seed. In rev-vdW-DF2 that found a state over 0.1 eV lower (3% of a mean formation energy) in 6 of them, by at most 0.8 eV. The larger ones among them had had about 50 to 65 starts on PET-MAD, where later ones have 112."], "first_starts_that_became_something_else_on_PET-MAD": {"IrF5* + H*": 43, "IrHF4* + F*": 29, "IrF4* + F* + H*": 5, "IrHF3* + 2 F*": 3, "others": 1}, "formation_energy_eV": {"reaction": "Ir(solid) + 5 HF(g) → IrHF5* + 2 H2(g)", "rev-vdW-DF2": 2.78, "r²SCAN+rVV10": 2.18, "optB88-vdW": 2.35, "RPBE": 3.88, "range": "1.70 eV, 61% of their mean size (0.60 eV without RPBE)", "signs": "agree"}, "in_rev-vdW-DF2": {"bonded": "Ir to 1 Ir; F to 1 Ir (×2); H to 1 Ir", "bonds_to_the_slab_Å": {"Ir1–Ir(s)": [2.71], "F3–Ir(s)": [2.11], "F5–Ir(s)": [2.11], "H7–Ir(s)": [1.7]}, "own_bonds_Å": {"Ir1–F2": 1.9, "Ir1–F3": 2.03, "Ir1–F4": 1.91, "Ir1–F5": 2.03, "Ir1–F6": 1.92, "Ir1–H7": 1.75}, "bader_charge_e": -0.93, "bader_charges_e": {"Ir1": 1.8, "F2": -0.52, "F3": -0.57, "F4": -0.52, "F5": -0.57, "F6": -0.51, "H7": -0.05}, "work_function_eV": {"clean": 5.75, "with_it": 7.34}, "d_band_centre_of_the_bonded_atoms_when_clean_eV": -2.13, "moment_of_the_cell_μB": 0.79, "largest_move_of_a_slab_atom_Å": 0.11, "wavenumbers_cm-1": "43 44 72 87 106 130 166 171 211 213 218 362 363 404 421 487 567 600 619 1204 1620", "poses_and_their_eV_above_it_on_the_structures_mesh": [["Ir to 1 Ir; F to 1 Ir (×2); H to 1 Ir", 0.0], ["F to 1 Ir (×3)", 0.09]], "structure_Å": "Ir1 0.00 0.00 2.70; F2 1.66 0.67 3.35; F3 -0.49 1.88 2.12; F4 0.25 -1.78 3.34; F5 -1.88 -0.52 2.12; F6 -0.86 0.49 4.34; H7 1.23 -0.71 1.68; Ir(s) 0.68 -0.39 0.11; Ir(s) -0.69 2.02 0.02; Ir(s) -2.10 -0.41 0.02"}, "doubts": ["Some of these results are doubtful; see the notes after them."], "notes_on_the_results": {"doubts": ["In DFT 1 of its 4 starts didn't stay whole, and the lowest of those became IrF5* + H*, so this minimum may be a high and short-lived one, whose energy is no guide to how strongly the face binds it."]}, "run_times": ["a search for a fragment's poses with the learned potential PET-MAD (103 atoms): 939 s on 16 vCPUs (AMD EPYC).", "relaxations with a learned potential, and not DFT (103 atoms): 31 s on one shared H100.", "rev-vdW-DF2 relaxation of a slab, 5 runs (96 to 103 atoms): 58 to 999 s each on 16 vCPUs (AMD EPYC, Intel Xeon).", "rev-vdW-DF2 single point on a slab, with a search for lower electronic states, 2 runs (96 atoms): 30 to 457 s each on 16 vCPUs (AMD EPYC).", "r²SCAN+rVV10 single point on a slab, with a search for lower electronic states (96 atoms): 206 s on 16 vCPUs (AMD EPYC).", "optB88-vdW single point on a slab, with a search for lower electronic states (96 atoms): 52 s on 16 vCPUs (AMD EPYC).", "RPBE single point on a slab, with a search for lower electronic states (96 atoms): 39 s on 16 vCPUs (AMD EPYC).", "rev-vdW-DF2 single point on a slab, with a search for lower electronic states, 2 runs (103 atoms): 396 to 1,008 s each on 32 vCPUs (Intel Xeon).", "rev-vdW-DF2 force constants of an adsorbate by finite differences in the DFT code, 2 runs (103 atoms): 1,006 to 1,238 s each on 16 vCPUs (AMD EPYC).", "r²SCAN+rVV10 single point on a slab, with a search for lower electronic states (103 atoms): 1,673 s on 32 vCPUs (Intel Xeon).", "optB88-vdW single point on a slab, with a search for lower electronic states (103 atoms): 487 s on 32 vCPUs (Intel Xeon).", "RPBE single point on a slab, with a search for lower electronic states (103 atoms): 429 s on 32 vCPUs (Intel Xeon)."]}